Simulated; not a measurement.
{"formula": "Mg2Pd2AgZn5", "space_group": "P4/mbm", "property": "electric field gradients and quadrupole couplings", "method": {"name": "r²SCAN", "program": "our DFT code", "known_error": "In our tests on 74 crystals, 83 quadrupole couplings of various elements lay typically 10% from the measured ones, and within 25% four times in five, though small ones can be far off."}, "notes": ["The gradients are for atoms at rest. Vzz is the tensor's principal value of largest size. A coupling is the size of eQVzz/h, for the isotope's tabulated quadrupole moment Q (Stone, IAEA, INDC(NDS)-0833, 2021). A site's number counts its element's sites in the structure's order.", "The gradient at Pd is what is left of large parts that cancel. In our repeats of gradients over 0.3 × 10²¹ V/m² that passed our other checks, our DFT code's and VASP's sizes differed by over a quarter at 3 of 36 sites of Pd and 12 of 55 of Pt."], "caution": "Some of these results are doubtful; see the notes after them.", "values": {"sites": {"Mg": {"Vzz_1e21_V_per_m2": -2.44, "asymmetry": 0.32, "isotope": "25Mg", "quadrupole_coupling_size_MHz": 11.7, "highest_NQR_line_MHz": 3.45}, "Pd": {"Vzz_1e21_V_per_m2": 4.46, "asymmetry": 0.08, "isotope": "105Pd", "quadrupole_coupling_size_MHz": 71.1, "highest_NQR_line_MHz": 21.3}, "Ag": {"Vzz_1e21_V_per_m2": -2.12, "asymmetry": 0.0}, "Zn1": {"Vzz_1e21_V_per_m2": 7.22, "asymmetry": 0.85, "Vzz_axis": "at right angles to c", "isotope": "67Zn", "quadrupole_coupling_size_MHz": 21.3, "highest_NQR_line_MHz": 5.77}, "Zn2": {"Vzz_1e21_V_per_m2": 3.52, "asymmetry": 0.56, "Vzz_axis": "at right angles to c", "isotope": "67Zn", "quadrupole_coupling_size_MHz": 10.4, "highest_NQR_line_MHz": 2.96}}}, "structure": {"cell": {"a": 8.808, "c": 4.129}, "sites": [["Mg", "4g", 0.1728, 0.6728, 0], ["Pd", "4g", 0.3782, 0.8782, 0], ["Ag", "2a", 0, 0, 0], ["Zn", "2c", 0, 0.5, 0.5], ["Zn", "8j", 0.076, 0.2008, 0.5]], "relaxed_in": "r²SCAN", "starting_structure": "a calculated one from the Alexandria database"}, "ground_state": {"method": "r²SCAN", "program": "our DFT code", "energy_above_hull_meV_per_atom": 70, "magnetic_order": "none"}, "notes_on_the_results": {"notes": ["At Mg, Pd and Ag, a coarser mesh of k-points may change the gradient by up to a quarter, or by 0.04 × 10²¹ V/m² where it is small.", "Where the asymmetry is near 1, Vzz's sign and axis say little."]}, "run_times": {"this_property": ["Our DFT code, r²SCAN single point with electric field gradients, 2 runs (20 atoms): 18 s (256 k-points) and 33 s (550 k-points) on 16 vCPUs (Intel Xeon)."]}}